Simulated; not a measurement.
{"formula": "Cd2SeS", "space_group": "P3m1", "property": "point defect", "of": {"defect": "S on Cd's site", "site": ["Cd", "1b", "1/3", "2/3", 0.4787]}, "method": {"name": "HSE06 supercell at one k-point, with the atoms held where r²SCAN+rVV10 left them after a search in PBEsol, and corrected for its size", "program": "VASP 6.6.1, with our DFT code for the band gap and the permittivities, and pydefect 0.10.1 for the correction", "known_error": "This sort of defect wasn't checked systematically, but donors' levels deeper than 0.1 eV were 0.3 eV from measured ones on average, and anion vacancies' 0.5 eV."}, "notes": ["Charges from +4 to −2 were calculated, in a supercell of 48 atoms whose images lie 10.9 Å apart. There, at one mean-value k-point, away from Γ, VASP relaxed 28 defect structures with PBEsol, and then, with r²SCAN+rVV10, the best at each charge that the defect held. A relaxation stops, often at its first step in the second functional, once it is predicted to gain under 4 meV more in the first or 8 meV in the second, and that gain is counted. One that runs out of steps may have up to 50 meV left. The size correction (after Kumagai and Oba) uses a static permittivity of 9.1 to 9.6 by axis. Of two sites it is on the one that is lowest at a charge of +4, by 0.30 eV in PBEsol. Its other charges were started only there, and on another site its levels may differ.", "The remaining notes are on the crystal's structure and ground state.", "The gap in r²SCAN+rVV10 is typically 20 to 30% too narrow, by our tests."], "caution": "Some of these results are doubtful; see the notes after them.", "values": {"host_band_gap_eV": 1.73, "stable_charges": [2, 1, 0, -1, -2], "transition_levels": [{"charges": "+2/+1", "above_valence_band_eV": 0.22, "below_conduction_band_eV": 1.51}, {"charges": "+1/0", "above_valence_band_eV": 0.63, "below_conduction_band_eV": 1.1}, {"charges": "0/-1", "above_valence_band_eV": 1.26, "below_conduction_band_eV": 0.48}, {"charges": "-1/-2", "above_valence_band_eV": 1.54, "below_conduction_band_eV": 0.19}]}, "structure": {"cell": {"a": 4.227, "c": 6.896}, "sites": [["Cd", "1a", 0, 0, 0], ["Cd", "1b", "1/3", "2/3", 0.4787], ["Se", "1a", 0, 0, 0.6162], ["S", "1b", "1/3", "2/3", 0.111]], "relaxed_in": "r²SCAN+rVV10", "starting_structure": "a calculated one from the Materials Project"}, "ground_state": {"method": "r²SCAN+rVV10", "program": "our DFT code", "energy_above_hull_meV_per_atom": 7, "magnetic_order": "none"}, "notes_on_the_results": {"notes": ["VASP then ran HSE06 on five of the defect's structures and on the perfect cell, with the atoms held. Those are the states that were stable in r²SCAN or might become so, and the hybrid hasn't tested any other charge. The valence-band top is the perfect cell's highest level, moved by r²SCAN's step from its k-point to the true top, and the gap of 1.7 eV is HSE06's by our DFT code.", "As the Fermi level rises through the gap, the defect's charge goes from +2 to +1, then 0, then −1, then −2. (+2/+1) lies 0.22 eV above the valence-band top and 1.51 eV below the conduction-band bottom. (+1/0) lies 0.63 eV above the valence-band top and 1.10 eV below the conduction-band bottom. (0/−1) lies 1.26 eV above the valence-band top and 0.48 eV below the conduction-band bottom. (−1/−2) lies 1.54 eV above the valence-band top and 0.19 eV below the conduction-band bottom.", "Counting from the valence-band top, the study from r²SCAN+rVV10's energies, in the same gap, has (+2/+1) at 0.15 eV; (+1/0) at 0.56 eV; (0/−1) at 1.12 eV; (−1/−2) at 1.50 eV.", "At a charge of +2, it has 3 Se at 2.29 to 2.36 Å, where Cd had 1 S at 2.54 Å and 3 Se at 2.62 Å (of which 1 S is now 2.88 Å away). At a charge of +1, with one unpaired electron and 80% of the atoms' spin on one Se and one S, it has 2 Se at 2.28 Å, where Cd had 1 S at 2.54 Å and 3 Se at 2.62 Å (of which 1 Se is now 2.93 Å away and 1 S is now 2.82 Å away), and lies 0.5 Å off the site. At a charge of 0, it has 2 Se at 2.42 Å and 1 S at 2.45 Å, where Cd had 1 S at 2.54 Å and 3 Se at 2.62 Å (of which 1 Se is now 3.32 Å away), and lies 0.9 Å off the site. At a charge of −1, with one unpaired electron and 85% of the atoms' spin on two S and one Se, it has 1 S at 2.02 Å, where Cd had 1 S at 2.54 Å and 3 Se at 2.62 Å (of which 3 Se are now 2.94 to 4.03 Å away), and lies 2.1 Å off the site, and one S atom has moved 1.0 Å off its site. At a charge of −2, it has 1 S at 2.10 Å and 1 Cd at 2.49 Å, where Cd had 1 S at 2.54 Å and 3 Se at 2.62 Å (of which 3 Se are now 3.03 to 3.59 Å away), and lies 1.9 Å off the site, and one S atom has moved 1.0 Å away from the defect's site.", "That near the valence-band top, and at so high a charge, (+2/+1) may not lie in the gap at all, given the error of the correction for the cell's size. That near the conduction-band bottom, and at so high a charge, (−1/−2) may not lie in the gap at all, given the error of the correction for the cell's size.", "At a charge of −1 it has moved so far that it is really an interstitial beside a vacancy. Only the nearest neighbours are listed, so longer bonds may be left out."]}, "run_times": {"this_property": ["Our DFT code, r²SCAN single point, 2 runs (4 atoms): 7 s (144 k-points) and 11 s (450 k-points) on 4 vCPUs (AMD EPYC).", "Our DFT code, r²SCAN single point with band energies, 3 runs (4 atoms): from 7 s (144 k-points, bands at 3 k-points) to 11 s (240 k-points, bands at 4 k-points) on 4 vCPUs (AMD EPYC), summing to 28 s.", "Our DFT code, HSE06 single point (4 atoms, 196 k-points): 14 s on 16 vCPUs (AMD EPYC).", "Our DFT code, r²SCAN DFPT Γ-point phonons, permittivity and Born charges with their ground state (4 atoms, 243 k-points, further k-points of its own for the field's response): 39 s on 16 vCPUs (AMD EPYC).", "pydefect, finite-size charge corrections, 30 runs: 2 to 3 s each on 4 vCPUs, summing to 84 s.", "Its runs, timed or not, include those on the perfect crystal, and the semilocal search for the defect's structures."]}}